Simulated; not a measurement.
{"formula": "Co3S4", "space_group": "Fd-3m", "property": "surface energy and band edges", "of": {"face": "(1 1 1)", "termination": "half a plane of Co, with S at 1.17 Å beneath it as cut"}, "method": {"name": "r²SCAN on a slab, with HSE06 for the band edges that are marked so", "program": "dft", "known_error": "Magnets with a gap are untested, and on ten faces of other crystals ionisation energies were on average 0.8 eV too low in r²SCAN and 0.4 eV off in HSE06, and up to 1.7 and 1.1 too low."}, "notes": ["Those differ slightly, which adds to the error of any difference between the runs, and can by itself fail a check.", "The slab was started in the crystal's magnetic order, and no other was tried at the face.", "The band edges given are the crystal's own.", "The surface stress is rough: in our test on one face of a metal, it went from 0.8 to 1.9 N/m with the mesh and the thickness.", "The moments are sizes, for each element's outermost atoms, however deep those lie. Each is within a sphere whose radius is about 0.4 of its atom's shortest bond, so a change in that bond at the face changes the value by that alone.", "The cut leaves half of one plane on each side, and a face that ends in a whole plane can have very different values.", "The cut breaks 23.3 Co–S (2.26 Å) bonds per nm², for the two new faces together.", "The slab's atoms weren't shaken in DFT, so any distortion that orders the orbitals at the face may have been missed. In our tests with a U on six faces whose ions have a choice of orbitals, shaking lowered two surface energies, by 12 and 23%.", "The slab is bare and stoichiometric. A learned potential (PET-OMat) chose its cut and starting positions, from which r²SCAN relaxed it, with its middle held. A reconstruction may have been missed.", "The remaining notes are on the crystal's structure and ground state.", "r²SCAN's large moments can open a gap in a chalcogenide or pnictide of Fe, Co or Ni that is really a metal, as FeSe is, though a real gap may also be over twice as wide.", "r²SCAN can choose the wrong magnetic order, or give one to a crystal that really has none."], "caution": "Some of these results are doubtful; see the notes after them.", "structure": {"origin_choice": 2, "cell": {"a": 9.446}, "sites": [["Co", "8a", 0.125, 0.125, 0.125], ["Co", "16d", 0.5, 0.5, 0.5], ["S", "32e", 0.2618, 0.2618, 0.2618]], "relaxed_in": "r²SCAN", "starting_structure": "a measured one from the Crystallography Open Database", "slab": {"atoms": 84, "thickness_A": 16.4, "surface_cell": {"a": 6.68, "b": 11.57, "gamma": 90.0}}}, "values": {"surface_energy_J_per_m2": 1.21, "ionisation_energy_eV": 5.93, "electron_affinity_eV": 5.45, "ionisation_energy_hse06_eV": 6.81, "electron_affinity_hse06_eV": 5.23, "work_function_eV": 5.62, "gap_at_face_eV": 0.0, "tensile_surface_stress_averaged_over_directions_N_per_m": -1.5, "outer_atoms_move_out_from_slab_middle_A": {"Co": {"least": -1.88, "greatest": -1.71}}, "moment_within_spheres_of_topmost_atoms_μB": {"Co": {"least": 1.2, "greatest": 1.78}}, "their_moment_within_spheres_in_the_crystal_μB": {"Co": 0.0}}, "ground_state": {"method": "r²SCAN", "program": "dft", "energy_above_hull_meV_per_atom": 0, "magnetic_order": "antiferromagnetic"}, "notes_on_the_results": {"notes": ["Relaxing forms new S–S bonds of 2.20 Å.", "It moves Co atoms by up to 2.0 Å, so the values are of a face that has rearranged, and may no longer end as it was cut.", "The slab has no gap. That may be because its faces have states of their own, but also because its d or f electrons have filled other orbitals than in the crystal, so all its values are doubtful.", "HSE06 was run on a mesh that is coarse for a slab with no gap, so its band edges are less sure."]}, "run_times": {"this_property": ["The learned potential PET-OMat, first guess at the structure, which DFT may not use (14 atoms): 10 s on 4 vCPUs (AMD EPYC).", "The learned potential PET-OMat, screening and relaxations of candidate slabs, 4 runs: from 61 s (at most 96 atoms, 1 face) to 4.6 min (at most 96 atoms, 7 faces) on 16 vCPUs (Intel Xeon), summing to 11 min.", "r²SCAN single point, 24 runs (spin-polarised): from 24 s (42 atoms, 9 k-points, cell with vacuum) to 18 min (84 atoms, 15 k-points, cell with vacuum) on 16 vCPUs (AMD EPYC), summing to 2.2 h.", "r²SCAN single point, 2 runs (14 atoms, spin-polarised): 58 s (200 k-points) and 69 s (180 k-points) on 4 vCPUs (AMD EPYC).", "r²SCAN single point, 7 runs (spin-polarised, cell with vacuum): from 8.3 min to 29 min (both of those: 84 atoms, 45 k-points) on 32 vCPUs, summing to 1.8 h.", "r²SCAN relaxation in a fixed cell, 15 runs (spin-polarised, cell with vacuum): from 1.8 min (42 atoms, 16 k-points, 8 steps) to 17 min (84 atoms, 24 k-points, 7 steps) on 16 vCPUs (AMD EPYC), summing to 1.7 h.", "r²SCAN relaxation in a fixed cell, 2 runs (spin-polarised, cell with vacuum): 7.3 min (84 atoms, 24 k-points, 6 steps) and 10 min (140 atoms, 18 k-points, 5 steps) on 32 vCPUs (AMD EPYC).", "HSE06 single point with band energies (14 atoms, 3×3×3 k-mesh, bands at 3 k-points, spin-polarised): 58 s on 16 vCPUs (AMD EPYC).", "r²SCAN single point with band energies, 2 runs (14 atoms, bands at 1 k-point, spin-polarised): 7 s (3×3×3 k-mesh) and 16 s (5×5×5 k-mesh) on 4 vCPUs (AMD EPYC).", "HSE06 single point, with its SCF unconverged, 2 runs (42 atoms, 9 k-points, spin-polarised, cell with vacuum): 7.1 to 15 min each on 16 vCPUs (AMD EPYC).", "HSE06 single point, with its SCF unconverged, 5 runs (spin-polarised, cell with vacuum): from 6.1 min (56 atoms, 6 k-points) to 47 min (84 atoms, 9 k-points) on 32 vCPUs, summing to 94 min.", "HSE06 single point, out of memory (84 atoms, 9 k-points, spin-polarised, cell with vacuum): 53 s on 32 vCPUs (AMD EPYC).", "HSE06 single point, unfinished, 3 runs (6 k-points, spin-polarised, cell with vacuum): from 5.0 h (84 atoms) to 5.0 h (56 atoms) on 32 vCPUs (AMD EPYC), summing to 15 h.", "HSE06 single point (56 atoms, 6 k-points, spin-polarised, cell with vacuum): 5.0 h on 32 vCPUs (AMD EPYC).", "r²SCAN relaxation in a fixed cell (84 atoms, 24 k-points, spin-polarised, cell with vacuum, 5 steps): 70 min on 32 vCPUs (AMD EPYC).", "r²SCAN single point (84 atoms, 45 k-points, spin-polarised, cell with vacuum): 1.7 h on 32 vCPUs (AMD EPYC).", "Together these used 919 vCPU-hours.", "These runs were for 6 cuts of its faces together."]}}